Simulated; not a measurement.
{"formula": "EuSc2O4", "space_group": "Fd-3m", "property": "band gap", "method": {"name": "HSE06, without phonons or spin–orbit coupling", "program": "our DFT code", "known_error": "In our tests on three rock-salt chalcogenides of divalent europium, HSE06's gap was 1 to 1.5 eV narrower than the measured one, and we have no test on its other compounds."}, "notes": ["With divalent europium this gap depends on the code: VASP's is usually about 0.3 eV narrower than our DFT code's.", "HSE06 with spin–orbit coupling isn't set up here for magnets.", "The remaining notes are on the crystal's structure and ground state.", "r²SCAN can make the volume of a compound of divalent Eu 5% too small.", "r²SCAN puts europium's filled 4f states too high, so the real gap may be much wider than r²SCAN's.", "r²SCAN can choose the wrong magnetic order, or give one to a crystal that really has none."], "caution": "The crystal's structure or ground state is in some doubt; see the notes after the results.", "structure": {"origin_choice": 2, "cell": {"a": 9.21}, "sites": [["Eu", "8a", 0.125, 0.125, 0.125], ["Sc", "16d", 0.5, 0.5, 0.5], ["O", "32e", 0.2689, 0.2689, 0.2689]], "relaxed_in": "r²SCAN", "starting_structure": "a calculated one from the Open Quantum Materials Database"}, "values": {"band_gap_eV": 1.66, "gap_type": "indirect", "valence_top_at": "W", "conduction_bottom_at": "Γ", "least_direct_gap_eV": 1.82, "least_direct_gap_at": "Γ", "band_gap_with_spin_orbit_eV": null}, "ground_state": {"method": "r²SCAN", "program": "our DFT code", "energy_above_hull_meV_per_atom": 45, "band_gap_eV": 0.2, "magnetic_order": "antiferromagnetic"}, "notes_on_the_results": {"notes": ["The remaining notes are on the crystal's structure and ground state.", "The crystal lies 45 meV per atom above another structure of this formula, one built by analogy with a form of EuY₂O₄, in space group Pnma."]}, "run_times": {"this_property": ["Our DFT code, HSE06 single point with band energies (14 atoms, 4×4×4 k-mesh, bands at 1 k-point, spin-polarised): 37 s on 16 vCPUs (AMD EPYC)."]}}